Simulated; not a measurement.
{"formula": "BH3Se", "space_group": "Pmc2_1", "property": "electric field gradients and quadrupole couplings", "method": {"name": "r²SCAN+rVV10", "program": "dft", "known_error": "In our tests on 74 crystals, 83 quadrupole couplings of various elements lay typically 10% from the measured ones, and within 25% four times in five, though small ones can be far off."}, "notes": ["The gradients are for atoms at rest. Vzz is the tensor's principal value of largest size. A coupling is the size of eQVzz/h, for the isotope's tabulated quadrupole moment Q (Stone, IAEA, INDC(NDS)-0833, 2021). A site's number counts its element's sites in the structure's order.", "Our tests had no ²H.", "The remaining notes are on the crystal's structure and ground state.", "The gap in r²SCAN+rVV10 is typically 20 to 30% too narrow, by our tests."], "caution": "Some of these results are doubtful; see the notes after them.", "values": {"sites": {"B": {"Vzz_1e21_V_per_m2": -2.31, "asymmetry": 0.66, "Vzz_axis": "at 31° to the line to its nearest atom, an H", "isotope": "11B", "quadrupole_coupling_size_MHz": 2.27, "highest_NQR_line_MHz": 1.22}, "H1": {"Vzz_1e21_V_per_m2": 1.97, "asymmetry": 0.03, "isotope": "2H", "quadrupole_coupling_size_MHz": 0.136, "highest_NQR_line_MHz": 0.103}, "H2": {"Vzz_1e21_V_per_m2": 1.92, "asymmetry": 0.03, "isotope": "2H", "quadrupole_coupling_size_MHz": 0.132, "highest_NQR_line_MHz": 0.1}, "H3": {"Vzz_1e21_V_per_m2": 1.63, "asymmetry": 0.05, "isotope": "2H", "quadrupole_coupling_size_MHz": 0.113, "highest_NQR_line_MHz": 0.086}, "Se": {"Vzz_1e21_V_per_m2": -27.5, "asymmetry": 0.89}}}, "structure": {"cell": {"a": 3.266, "b": 4.241, "c": 8.633}, "sites": [["B", "2a", 0, 0.1284, 0], ["H", "2a", 0, 0.1525, 0.4879], ["H", "2a", 0, 0.2808, 0.8829], ["H", "2b", 0.5, 0.0313, 0.244], ["Se", "2b", 0.5, 0.2851, 0.1279]], "relaxed_in": "r²SCAN+rVV10", "starting_structure": "a calculated one from the Alexandria database"}, "ground_state": {"method": "r²SCAN+rVV10", "program": "dft", "energy_above_hull_meV_per_atom": 0, "magnetic_order": "none"}, "notes_on_the_results": {"notes": ["By Löwdin's projections, B's p orbital along the axis of Vzz holds 1.06 electrons, and the two across it 0.73 each on average. These counts move charge from anions to cations, so they compare only between sites with like neighbours, and to about 0.03 electron. In our tests such counts followed large changes of a gradient, but not always those of about 10%.", "Where the asymmetry is near 1, Vzz's sign and axis say little."]}, "run_times": {"this_property": ["r²SCAN+rVV10 single point with electric field gradients (10 atoms, 288 k-points): 11 s on 4 vCPUs (Intel Xeon).", "r²SCAN+rVV10 single point (10 atoms, 288 k-points): 24 s on 4 vCPUs (Intel Xeon).", "Together these used 2.3 vCPU-minutes."]}}